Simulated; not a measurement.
{"material": "Ir(001) on B-ended MoB₂(0001) (rhombohedral MoB₂ structure)", "family": "metal films on borides", "design": {"metal": "Ir(001)", "substrate": "MoB2(0001):B"}, "interface": "Ir(001) on B-ended MoB₂(0001) (rhombohedral MoB₂ structure)", "metal_structure": "fcc", "model": "A clean film on a clean face, at 0 K. It is strained to a common cell with at least six of its atoms to a layer, and never to a smaller one or a multiple of that, even where the two lattices match, so it usually meets the face at many different sites. The work of adhesion is the work to part them, or twice the metal's surface energy if that is less. The contact angle follows from it by the Young–Dupré equation.", "method": "r²SCAN+rVV10 with PAW at 450 eV, in the DFT code. The learned potential PET-MAD searched for the face's reconstruction and the film's placing, and DFT relaxed the lowest that it found, with the ceramic's lower half held and the film's outer layers rigid. There is no dipole correction. Each material's crystal and surface energy, and an insulator's band edges, were calculated once beforehand, and aren't among this design's timed runs.", "check_against_measurements": {"summary": "The work of adhesion was compared with published wetting, mostly read at second hand (Samsonov 1973, Passerone 2006 and 2007, and others). Nearly all is of liquid drops, whose works were divided by 0.78, the median ratio of the liquids' measured tensions to the calculated surface energies. On 18 pairs, changes were 1.21 J/m² off, against 1.36 for predicting none. All 18 were calculated to wet fully, though 13 were measured at over 90°, perhaps on oxidised faces. Each value is then twice the metal's surface energy, whatever the substrate. With one disputed pair, Cu on TiB₂, the method is no better than predicting no change. The height is unchecked. Those pairs are all on TiB₂, ZrB₂ and HfB₂, so the other borides are unchecked, as are films of Sb, Bi and compounds.", "properties": {"work of adhesion": {"bar": "missed, with an error in a change of 1.21 J/m² where at most 0.45 was allowed, and 55% of signs right where 80% were needed", "least_change_taken_as_resolved": "1.3 J/m²"}}}, "known_limit": "The work to part is the strained film's, while the metal's surface energy is the unstrained one. The contact angle, the cap on the work of adhesion and any interface energy therefore mix the two, and may be biased where the strain changes the film's area by over 5%, as it does in this cell. The size of that bias wasn't calculated.", "warnings": ["This face's ending names its highest atoms, or an ionic crystal's highest cation, which needn't make up its whole outer plane."], "work_of_adhesion_J_per_m2": 5.01, "work_to_part_J_per_m2": 5.01, "work_to_part_before_sides_relax_J_per_m2": 5.19, "work_to_part_by_PET_MAD_J_per_m2": 4.04, "given_back_as_sides_relax_J_per_m2": {"film": 0.06, "ceramic": 0.12}, "contact_angle_degrees": 66, "metal_surface_energy_J_per_m2": 3.55, "ceramic_surface_energy_mean_of_both_faces_J_per_m2": 3.67, "first_layer_above_highest_ceramic_atom_angstrom": 1.89, "first_layer_to_nearest_ceramic_atom": {"Ir–B": {"least_angstrom": 2.12, "mean_angstrom": 2.16, "film_atoms": 8, "film_atoms_near_the_least": 8, "near_means_within_angstrom": 0.35}, "Ir–Mo": {"least_angstrom": 3.79, "mean_angstrom": 3.86, "film_atoms": 8, "film_atoms_near_the_least": 8, "near_means_within_angstrom": 0.35}}, "in_the_top_angstrom_of_a_cell_of_the_bare_face": "2 B", "area_angstrom2": 54.9, "film_principal_strains": [-0.0287, -0.0387], "angle_as_laid_between_film_shortest_in_plane_bond_and_face_shortest_repeat_degrees": 0.0, "k_mesh": [5, 3, 1], "crystals": ["MoB₂ is indexed in R-3m, with a = 3.010 Å, c = 20.848 Å, as DFT relaxed it. It started from the Materials Project's entry mp-2331, which PET-MAD relaxed first."], "structure_relaxed_by_PET_MAD": {"cell_angstrom": [[4.514, 2.606, 0.0], [-7.524, 7.819, 0.0], [0.0, 0.0, 31.144]], "elements": ["B", "B", "B", "B", "B", "B", "B", "B", "B", "B", "B", "B", "B", "B", "Mo", "Mo", "Mo", "Mo", "Mo", "Mo", "Mo", "B", "B", "B", "B", "B", "B", "B", "B", "B", "B", "B", "B", "B", "B", "Mo", "Mo", "Mo", "Mo", "Mo", "Mo", "Mo", "B", "B", "B", "B", "B", "B", "B", "B", "B", "B", "B", "B", "B", "B", "Mo", "Mo", "Mo", "Mo", "Mo", "Mo", "Mo", "B", "B", "B", "B", "B", "B", "B", "B", "B", "B", "B", "B", "B", "B", "Mo", "Mo", "Mo", "Mo", "Mo", "Mo", "Mo", "Ir", "Ir", "Ir", "Ir", "Ir", "Ir", "Ir", "Ir", "Ir", "Ir", "Ir", "Ir", "Ir", "Ir", "Ir", "Ir", "Ir", "Ir", "Ir", "Ir", "Ir", "Ir", "Ir", "Ir", "Ir", "Ir", "Ir", "Ir", "Ir", "Ir", "Ir", "Ir"], "positions_angstrom": [[-2.999, 6.961, 17.726], [-1.501, 4.338, 17.787], [-0.002, 6.954, 17.79], [-0.006, 1.71, 17.906], [1.521, 4.345, 17.728], [-6.044, 6.954, 17.906], [-4.493, 9.566, 17.691], [-4.49, 7.839, 17.846], [-2.989, 5.216, 17.746], [-1.504, 7.834, 17.694], [-1.489, 2.597, 17.696], [0.014, 5.227, 17.741], [-3.01, 10.423, 17.648], [1.537, 2.614, 17.845], [-4.509, 6.083, 16.211], [-3.002, 3.474, 16.201], [-1.503, 6.092, 16.2], [3.012, 3.479, 16.202], [0.003, 3.482, 16.211], [-3.006, 8.69, 16.201], [-6.014, 8.692, 16.214], [-4.521, 7.817, 14.616], [-3.016, 5.211, 14.612], [-1.505, 7.82, 14.606], [-1.504, 2.606, 14.606], [-0.004, 5.208, 14.612], [-3.007, 10.427, 14.604], [1.499, 2.602, 14.617], [-4.518, 6.084, 13.976], [-3.012, 3.475, 13.972], [-1.508, 6.083, 13.971], [3.007, 3.475, 13.97], [-0.002, 3.475, 13.976], [-3.013, 8.69, 13.97], [-6.021, 8.689, 13.979], [-4.514, 7.82, 12.395], [-3.01, 5.214, 12.395], [-1.504, 7.82, 12.394], [-1.504, 2.607, 12.394], [0.0, 5.213, 12.395], [0.001, 0.001, 12.394], [1.505, 2.607, 12.395], [-4.514, 6.082, 10.839], [-3.01, 3.475, 10.839], [-1.505, 6.082, 10.839], [3.01, 3.475, 10.839], [0.0, 3.475, 10.839], [-3.01, 8.688, 10.839], [1.505, 0.869, 10.839], [-3.01, 6.95, 10.789], [-1.505, 4.344, 10.789], [0.0, 6.95, 10.789], [0.0, 1.738, 10.789], [1.505, 4.344, 10.789], [-6.019, 6.95, 10.789], [3.01, 1.738, 10.789], [-4.514, 7.819, 9.233], [-3.009, 5.212, 9.233], [-1.504, 7.819, 9.233], [-1.504, 2.606, 9.233], [0.0, 5.212, 9.233], [-3.009, 10.425, 9.233], [1.505, 2.606, 9.233], [-3.01, 6.95, 7.6], [-1.505, 4.344, 7.6], [0.0, 6.95, 7.6], [0.0, 1.737, 7.6], [1.505, 4.344, 7.6], [-6.019, 6.95, 7.6], [-4.514, 9.557, 7.6], [-4.514, 7.819, 6.978], [-3.01, 5.213, 6.978], [-1.505, 7.819, 6.978], [-1.505, 2.606, 6.978], [0.0, 5.213, 6.978], [4.514, 2.606, 6.978], [1.505, 2.606, 6.978], [-3.01, 6.95, 5.5], [-1.505, 4.344, 5.5], [0.0, 6.95, 5.5], [0.0, 1.737, 5.5], [1.505, 4.344, 5.5], [-6.019, 6.95, 5.5], [-4.514, 9.557, 5.5], [-0.957, 2.491, 19.79], [-2.27, 4.766, 19.792], [-3.58, 7.042, 19.791], [-4.896, 9.331, 19.756], [1.305, 3.794, 19.792], [-0.011, 6.065, 19.791], [-5.84, 5.734, 19.788], [-7.149, 8.03, 19.723], [-1.427, 0.689, 21.754], [-2.749, 2.976, 21.763], [-4.068, 5.258, 21.762], [-5.383, 7.537, 21.756], [0.833, 1.984, 21.756], [-0.483, 4.264, 21.762], [-1.801, 6.547, 21.763], [-3.121, 8.836, 21.754], [-0.958, 2.48, 23.727], [-2.275, 4.761, 23.727], [-3.592, 7.041, 23.727], [-4.908, 9.322, 23.727], [1.299, 3.783, 23.727], [-0.018, 6.064, 23.727], [-5.849, 5.738, 23.727], [-7.166, 8.019, 23.727], [-1.429, 0.688, 25.644], [-2.745, 2.969, 25.644], [-4.062, 5.25, 25.644], [-5.379, 7.53, 25.644], [0.829, 1.992, 25.644], [-0.488, 4.272, 25.644], [-1.805, 6.553, 25.644], [-3.122, 8.833, 25.644]]}, "structure_relaxed_by_DFT": {"cell_angstrom": [[4.514, 2.606, 0.0], [-7.524, 7.819, 0.0], [0.0, 0.0, 31.144]], "elements": ["B", "B", "B", "B", "B", "B", "B", "B", "B", "B", "B", "B", "B", "B", "Mo", "Mo", "Mo", "Mo", "Mo", "Mo", "Mo", "B", "B", "B", "B", "B", "B", "B", "B", "B", "B", "B", "B", "B", "B", "Mo", "Mo", "Mo", "Mo", "Mo", "Mo", "Mo", "B", "B", "B", "B", "B", "B", "B", "B", "B", "B", "B", "B", "B", "B", "Mo", "Mo", "Mo", "Mo", "Mo", "Mo", "Mo", "B", "B", "B", "B", "B", "B", "B", "B", "B", "B", "B", "B", "B", "B", "Mo", "Mo", "Mo", "Mo", "Mo", "Mo", "Mo", "Ir", "Ir", "Ir", "Ir", "Ir", "Ir", "Ir", "Ir", "Ir", "Ir", "Ir", "Ir", "Ir", "Ir", "Ir", "Ir", "Ir", "Ir", "Ir", "Ir", "Ir", "Ir", "Ir", "Ir", "Ir", "Ir", "Ir", "Ir", "Ir", "Ir", "Ir", "Ir"], "positions_angstrom": [[-3.012, 6.967, 17.724], [-1.513, 4.341, 17.798], [-0.008, 6.945, 17.801], [-0.011, 1.714, 17.903], [1.517, 4.333, 17.726], [-6.045, 6.952, 17.904], [-4.501, 9.564, 17.68], [-4.495, 7.845, 17.87], [-2.996, 5.218, 17.782], [-1.508, 7.837, 17.712], [-1.49, 2.594, 17.714], [0.01, 5.222, 17.779], [-3.009, 10.425, 17.667], [1.538, 2.61, 17.869], [-4.519, 6.077, 16.194], [-3.004, 3.471, 16.187], [-1.506, 6.088, 16.187], [3.017, 3.481, 16.18], [-0.006, 3.474, 16.194], [-3.001, 8.691, 16.18], [-6.027, 8.683, 16.191], [-4.521, 7.814, 14.606], [-3.014, 5.209, 14.605], [-1.505, 7.817, 14.598], [-1.507, 2.607, 14.598], [-0.005, 5.21, 14.605], [-3.009, 10.426, 14.594], [1.497, 2.604, 14.606], [-4.513, 6.083, 13.994], [-3.012, 3.476, 13.986], [-1.506, 6.08, 13.985], [3.006, 3.474, 13.979], [0.002, 3.476, 13.994], [-3.012, 8.686, 13.979], [-6.016, 8.69, 13.995], [-4.514, 7.819, 12.382], [-3.01, 5.213, 12.385], [-1.505, 7.819, 12.386], [-1.505, 2.606, 12.386], [-0.0, 5.212, 12.385], [-0.0, -0.0, 12.386], [1.505, 2.606, 12.382], [-4.514, 6.082, 10.839], [-3.01, 3.475, 10.839], [-1.505, 6.082, 10.839], [3.01, 3.475, 10.839], [0.0, 3.475, 10.839], [-3.01, 8.688, 10.839], [1.505, 0.869, 10.839], [-3.01, 6.95, 10.789], [-1.505, 4.344, 10.789], [0.0, 6.95, 10.789], [0.0, 1.738, 10.789], [1.505, 4.344, 10.789], [-6.019, 6.95, 10.789], [3.01, 1.738, 10.789], [-4.514, 7.819, 9.233], [-3.009, 5.212, 9.233], [-1.504, 7.819, 9.233], [-1.504, 2.606, 9.233], [0.0, 5.212, 9.233], [-3.009, 10.425, 9.233], [1.505, 2.606, 9.233], [-3.01, 6.95, 7.6], [-1.505, 4.344, 7.6], [0.0, 6.95, 7.6], [0.0, 1.737, 7.6], [1.505, 4.344, 7.6], [-6.019, 6.95, 7.6], [-4.514, 9.557, 7.6], [-4.514, 7.819, 6.978], [-3.01, 5.213, 6.978], [-1.505, 7.819, 6.978], [-1.505, 2.606, 6.978], [0.0, 5.213, 6.978], [4.514, 2.606, 6.978], [1.505, 2.606, 6.978], [-3.01, 6.95, 5.5], [-1.505, 4.344, 5.5], [0.0, 6.95, 5.5], [0.0, 1.737, 5.5], [1.505, 4.344, 5.5], [-6.019, 6.95, 5.5], [-4.514, 9.557, 5.5], [-0.968, 2.491, 19.808], [-2.276, 4.761, 19.823], [-3.582, 7.033, 19.801], [-4.903, 9.327, 19.748], [1.295, 3.799, 19.803], [-0.019, 6.064, 19.823], [-5.846, 5.726, 19.805], [-7.158, 8.025, 19.748], [-1.43, 0.682, 21.758], [-2.749, 2.965, 21.77], [-4.069, 5.254, 21.771], [-5.386, 7.535, 21.763], [0.828, 1.984, 21.763], [-0.49, 4.266, 21.772], [-1.811, 6.554, 21.77], [-3.129, 8.837, 21.757], [-0.963, 2.479, 23.743], [-2.28, 4.759, 23.743], [-3.597, 7.04, 23.743], [-4.913, 9.32, 23.743], [1.294, 3.782, 23.743], [-0.023, 6.062, 23.743], [-5.854, 5.737, 23.743], [-7.171, 8.017, 23.743], [-1.434, 0.687, 25.661], [-2.75, 2.967, 25.661], [-4.067, 5.248, 25.661], [-5.384, 7.529, 25.661], [0.824, 1.99, 25.661], [-0.493, 4.271, 25.661], [-1.81, 6.551, 25.661], [-3.126, 8.832, 25.661]]}, "run_times": ["search of a film's placings with PET-MAD (116 atoms): 50 s on 16 vCPUs (AMD EPYC).", "r²SCAN+rVV10 relaxation of a slab, 5 runs (32 to 116 atoms): 50 to 363 s each on 16 vCPUs (AMD EPYC, Intel Xeon)."]}